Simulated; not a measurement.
{"film": "amorphous In–Ga–Zn oxide (In:Ga:Zn = 5:1:3)", "defect": "one H in an oxygen vacancy", "series": "Single H atoms in oxygen vacancies in amorphous In–Ga–Zn oxide (In:Ga:Zn = 5:1:3), from site to site", "method": "Plane-wave PAW DFT in our DFT code, at the one k-point (¼, ¼, ¼) and at the film's own fixed lattice. r²SCAN found the structures, with the middle of a smooth cutoff at 330 eV in the searches and then at 540 eV. HSE06, DD-PBE0 and HISS are single points at those structures, at 510 eV. DD-PBE0 has 1/ε∞ = 0.255 of exact exchange, by the film's calculated ε∞, and HISS is a double range-separated hybrid. An even number of electrons was relaxed without spin, and then tested for a lower magnetic state in r²SCAN, but in the hybrids only at saddles with a narrow gap. \"HSE06, relaxed\" is no single point, but has each structure converged again in HSE06. At each charge DFT relaxed starting structures about the site, and for a full shell that stayed there a learned potential proposed more. The lowest form at the site was taken, which needn't be the lowest in the cell. Where hops were searched, it then settled, step by step, into any lower minimum that it reaches with its electrons kept, either over less than 0.2 eV or, if that minimum is no hop away, by a way no higher than its lowest hop. Values are for the settled form unless they say otherwise. Only forms with the H on metal were searched, and a hydroxyl beside trapped electrons may lie lower. Further electrons count as the defect's if a metal within 4.2 Å of the H has a good share of them, so their trap may be a new bond beside it. Some starts at −1 moved metals or an O by 1 to 3 Å to make room for one, and how fast such a form arises is unknown. The learned potential followed up only the first round of those starts, and only where that gave a new or lower form. A formation energy has the Fermi level at the conduction edge, counts O from ½O₂ and H from ½H₂ at rest, and has Kumagai and Oba's correction for a charge's images. A level (q/q′) is the Fermi level at which those charges tie. Levels are counted from the same method's conduction edge in the perfect cell, with its atoms at rest, so a negative one is in the gap and a positive one in the band. That edge is at Γ, from a 2×2×2 mesh. Electrons that spread over more than a quarter of the atoms are the band's, and give no value. Atoms' shares and charges, lengths and harmonic wavenumbers are r²SCAN's. A free energy adds the ideal gas and three modes for each atom that comes or goes, and no other change in the film's vibrations or edges. To see whether the glass itself had relaxed, each full shell's form was undone, with any missing O put back in the best of up to 25 holes. A form one hop away wasn't, and may include such a gain. It's the end of one of the lowest few hops, and others may end lower. In, Ga and Zn count as bonded to O within 2.65, 2.35 and 2.5 Å, and to H within 2.45, 2.2 and 2.25. A bond to O is broken or made if it passes that by 0.15 Å on both sides. Coordinates are in Å from the O, the vacant site, the H or the middle of two H.", "film's_making": "The film is modelled by 6 cubic, periodic and stoichiometric cells of 168 atoms, with no surface and no hydrogen of their own. A learned potential cooled each from a melt, at 10 K/ps from 1,900 to 700 K, at no pressure. 2 more of this film's cells were dropped for beginning to crystallise. r²SCAN relaxed the cells to zero pressure, though a cube keeps a shear stress of about 1 GPa, and aged them: it put a vacancy (neutral, and +2) or a proton at each O, or a hydride beside each metal atom, relaxed, undid that and relaxed again, and kept any form that was over 0.04 eV lower with no O–O or metal–metal bond. A wider search can still find lower ones. A sputtered or ALD film isn't made so, and its structure may differ.", "known_errors": "At 34 sites r²SCAN's search was repeated with twice the effort and another seed. Of their 60 forms, 49 kept their energy within 0.05 eV. Seven came out lower, by up to 0.4 eV (about 30% of r²SCAN's gap), and four higher, by up to 0.75. Forms in five compositions were relaxed again in cells eight times as large, in r²SCAN at the lower cutoff and with no new search. Some bare vacancies then gave their electrons to the band, and fell by 0.4 to 1.5 eV (30% of r²SCAN's gap or more), so the small cell can hold forms that a film wouldn't. They were all three neutral ones whose filled level lay within 0.3 eV of the conduction edge, three of 13 from there to 0.7, and seven of nine at +1 within 0.6, but none of 13 deeper forms. With electrons kept at the defect, 39 levels moved by 0.05 eV (root mean square; 4% of that gap), and 81 formation energies by 0.06, but 20 others, in which more than five atoms move over 0.5 Å, by 0.18 (15%). At the same structures, 16 r²SCAN levels differed in VASP by 0.04 eV, and 40 formation energies by 0.07 (root mean squares; 3 and 5% of the gap). From each method's conduction edge, 29 levels lay on average 0.57 eV higher in r²SCAN than in the RPA with G₀W₀'s edge, and 0.40 higher in HSE06 (19 and 14% of G₀W₀'s gap). DD-PBE0's and HISS's differed from the RPA's by 2 and 5% of it (root mean squares), though their gaps are 17% wider. Those tests were made before starts that rearrange the film were added at −1. With about twice the starts, that form's energy then stayed within 0.05 eV at 11 of 16 sites, fell at two, by up to 0.7 eV (about half of r²SCAN's gap), and rose at three, by up to 0.5. In cells eight times as large, 20 forms with two electrons trapped beside one H were relaxed again too. Five of the nine whose filled level lay over r²SCAN's conduction edge or within 0.3 eV of it gave them to the band, but none of 11 deeper ones. With their electrons kept, their levels moved by 0.05 eV (root mean square; 3% of r²SCAN's gap). ", "lab_check": "We found no measured thermodynamic level or formation energy of this defect in an amorphous film, so those and their trends with composition are unchecked. In crystalline ZnO, r²SCAN makes H on an O site a shallow donor, as is observed. Five of hydrogen's harmonic wavenumbers in crystalline ZnO and In₂O₃ were 5.3% from measured ones in r²SCAN (root mean square, with the stretches' anharmonicity taken out), which just misses our bar of 5%. This defect's two were 8% low and 5% high. HSE06's gap of amorphous InGaZnO₄ is 21% under measured ones, and DD-PBE0's and HISS's are 8 to 9% over.", "cell": {"atoms": "In40 Ga8 Zn24 O96", "side_Å": 12.97, "film's_density_g/cm³": 6.31}, "site": "cell 5, site 83 (InGaZn), an O that was chosen at random, apart from its cell's others", "that_O_in_the_perfect_film": {"its_metals_(and_how_many_O_each_has)": "Ga at 1.79 Å (4 O), Zn at 1.88 Å (4 O), In at 2.10 Å (6 O)", "Bader_charge_e": -1.32, "electron's_potential_energy_over_the_mean_at_O_eV": 0.53, "atoms_within_3.5_Å_xyz": "O 0.00 0.00 0.00; Ga -1.42 -1.01 -0.44; Zn -0.18 1.71 0.75; In 2.04 -0.11 -0.50; O 1.71 2.02 0.22; O -1.29 -2.33 0.83; O -2.91 0.04 -0.43; O 1.80 -2.28 -0.54; O -1.14 -1.73 -2.14; O 1.65 0.53 -2.49; O 2.81 -0.38 1.47; O -1.56 2.90 -0.04; O -1.09 1.23 -2.92; Zn 0.10 -0.48 -3.32; O -0.91 2.00 2.56; In 0.62 -3.26 1.02"}, "cell's_gap_eV": {"r²SCAN": 0.99, "HSE06": 2.06, "DD-PBE0": 2.79, "HISS": 2.96, "HSE06, relaxed": 2.12}, "calculated_static_permittivity_in_the_correction": 14.3, "charges": [{"charge": "+1", "starting_structures": "25", "hydrogen_is": "H on metal", "hydrogen": [{"nearest_O_Å": 2.555, "its_metals": "Ga at 1.65 Å (3 O), Zn at 1.74 Å (3 O)", "Bader_charge_e": -0.48}], "from_the_chosen_site_Å": 0.21, "film's_change": {"furthest_move": "In by 0.18 Å"}, "atoms_within_3.5_Å_xyz": "H 0.00 0.00 0.00; Ga -1.23 -1.03 -0.38; Zn -0.03 1.56 0.77; In 2.40 -0.20 -0.50; O 1.82 1.78 0.26; O -1.05 -2.29 0.92; O -2.72 0.00 -0.36; O -0.96 -1.77 -2.05; O 1.72 0.36 -2.37; O 1.92 -2.28 -0.47; O -1.36 2.77 0.01; O -0.92 1.16 -2.88; O -0.71 1.85 2.58; Zn 0.25 -0.59 -3.30; O 3.01 -0.50 1.52; In -2.54 1.83 -1.53", "H's_wavenumbers_cm⁻¹": [1719, 966, 561], "formation_energy_eV": {"r²SCAN": 2.57, "HSE06": 2.6, "DD-PBE0": 2.93, "HISS": 3.23, "HSE06, relaxed": 2.65}, "of_which_the_images'_correction_in_r²SCAN_eV": 0.1, "to_add_for_a_free_energy_eV": {"note": "Those two gases can't be in equilibrium together. In H₂, water sets a far lower potential for O, which wasn't calculated."}}, {"charge": "0", "starting_structures": "7, of which 4 gave electrons to the conduction band and 1 trapped their charge elsewhere in the film", "hydrogen_is": "H on metal", "hydrogen": [{"nearest_O_Å": 2.518, "its_metals": "Ga at 1.63 Å (3 O), Zn at 1.72 Å (3 O)", "Bader_charge_e": -0.48}], "trapped_electrons": {"of_the_highest_filled_level": "In with 4 O has 19% (and gains 0.41 e), In with 4 O has 8% (and gains 0.15 e)", "closest_of_those_metals": "In–In at 3.66 Å, against 3.56 in the perfect film"}, "from_the_chosen_site_Å": 0.21, "film's_change": {"furthest_move": "O by 2.42 Å", "move_over_0.5_Å": "3 O, 2 Zn and 1 In", "bonds_broken": "3 In–O and 3 Zn–O", "bonds_made": "1 In–O and 3 Zn–O"}, "trapped_electrons'_Kohn–Sham_level_eV": {"r²SCAN": 0.18, "HSE06": -0.18, "DD-PBE0": -0.83, "HISS": -0.57, "HSE06, relaxed": -0.44}, "formation_energy_eV": {"r²SCAN": 4.71, "HSE06": 4.7, "DD-PBE0": 4.74, "HISS": 5.22, "HSE06, relaxed": 4.71}}, {"charge": "−1", "starting_structures": "110, of which 78 gave electrons to the conduction band and 1 trapped their charge elsewhere in the film", "hydrogen_is": "H on metal", "hydrogen": [{"nearest_O_Å": 2.606, "its_metals": "Ga at 1.63 Å (3 O), Zn at 1.70 Å (3 O)", "Bader_charge_e": -0.48}], "trapped_electrons": {"of_the_highest_filled_level": "In with 4 O has 21% (and gains 0.74 e), In with 4 O has 11% (and gains 0.32 e)", "closest_of_those_metals": "In–In at 3.14 Å, against 3.56 in the perfect film"}, "from_the_chosen_site_Å": 0.28, "film's_change": {"furthest_move": "O by 2.40 Å", "move_over_0.5_Å": "3 O, 3 Zn and 1 In", "bonds_broken": "3 In–O and 4 Zn–O", "bonds_made": "2 In–O and 3 Zn–O"}, "atoms_within_3.5_Å_xyz": "H 0.00 0.00 0.00; Ga -1.25 -0.95 -0.43; Zn -0.09 1.59 0.59; In 2.40 0.06 -0.89; O 1.74 1.93 0.20; O -1.07 -2.25 0.91; O -2.71 0.12 -0.43; O -1.08 -1.80 -2.02; O 1.97 -2.15 -0.72; O -0.71 1.89 2.41; O -1.34 2.88 -0.16; O 2.98 -0.36 1.21; O -0.93 1.26 -2.97; Zn 0.65 -2.67 -2.14; In 0.87 -3.30 0.75", "H's_wavenumbers_cm⁻¹": [1784, 1020, 535], "trapped_electrons'_Kohn–Sham_level_eV": {"r²SCAN": 0.04, "HSE06": -0.45, "DD-PBE0": -1.12, "HISS": -0.87, "HSE06, relaxed": -0.65}, "formation_energy_eV": {"r²SCAN": 5.05, "HSE06": 4.77, "DD-PBE0": 4.48, "HISS": 4.89, "HSE06, relaxed": 4.72}, "of_which_the_images'_correction_in_r²SCAN_eV": 0.06, "to_add_for_a_free_energy_eV": {"note": "Those two gases can't be in equilibrium together. In H₂, water sets a far lower potential for O, which wasn't calculated."}}], "level_(+1/−1)_from_the_conduction_edge_eV": {"r²SCAN": 1.24, "HSE06": 1.08, "DD-PBE0": 0.77, "HISS": 0.83, "HSE06, relaxed": 1.04}, "stable_charge_at_the_conduction_edge,_before_any_hop": {"r²SCAN": "+1", "HSE06": "+1", "DD-PBE0": "+1", "HISS": "+1", "HSE06, relaxed": "+1"}, "those_methods_agree_on_it": true, "formation_energy_of_this_site's_vacancy_with_no_H,_before_any_settling_elsewhere,_by_charge_eV": {"+2": {"r²SCAN": 2.34, "HSE06": 2.53, "DD-PBE0": 3.2, "HISS": 3.66, "HSE06, relaxed": 2.66}, "0": {"r²SCAN": 3.41, "HSE06": 3.23, "DD-PBE0": 3.25, "HISS": 3.66, "HSE06, relaxed": 3.2}}, "energy_of_filling_it_from_H₂,_for_each_H,_with_electrons_at_the_conduction_edge_eV": {"from charge 0 to +1": {"r²SCAN": -0.84, "HSE06": -0.63, "DD-PBE0": -0.32, "HISS": -0.43, "HSE06, relaxed": -0.56}, "from charge +2 to +1": {"r²SCAN": 0.24, "HSE06": 0.07, "DD-PBE0": -0.27, "HISS": -0.43, "HSE06, relaxed": -0.01}}, "notes": ["At charge 0, in r²SCAN, HSE06, HISS and relaxed HSE06, the highest filled level lies over the conduction edge or within 0.6 eV of it, so in a larger cell the band may take its electrons.", "At charge −1, in r²SCAN, the highest filled level lies over the conduction edge or within 0.3 eV of it, so in a larger cell the band may take its electrons.", "At charge −1, the film doesn't go back once the defect is undone, but in r²SCAN stays 0.44 eV over where it began."], "note_on_the_runs": "A run of rough relaxations has up to four, with the time of all and the steps of the longest.", "run_times": ["rough r²SCAN relaxations of a search, in our DFT code, 12 runs (168 atoms): 53 to 426 s each on 8 vCPUs (AMD EPYC, Intel Xeon).", "relaxations with a learned potential, and not DFT, 2 runs (168 atoms): 6 to 8 s each on one shared H100.", "rough r²SCAN relaxations of a search, in our DFT code, 56 runs (168 atoms): 145 to 2,008 s each on 4 vCPUs (AMD EPYC, AMD EPYC 9755, Intel Xeon).", "r²SCAN relaxation and single point, in our DFT code, 6 runs (168 atoms): 267 to 549 s each on 8 vCPUs (AMD EPYC, AMD EPYC 9755, Intel Xeon).", "single points in HSE06, DD-PBE0, HISS, with the search for lower states, in our DFT code, 3 runs (168 atoms): 40 to 99 s each on one H100.", "HSE06 relaxation and single point, in our DFT code, 3 runs (168 atoms): 29 to 49 s each on one H100.", "single points in HSE06, DD-PBE0, HISS, with the search for lower states, in our DFT code, 2 runs (168 atoms): 43 to 54 s each on one H200.", "HSE06 relaxation and single point, in our DFT code, 2 runs (168 atoms): 24 to 37 s each on one H200.", "r²SCAN force constants by finite differences, in our DFT code, 3 runs (168 atoms): 289 to 375 s each on 8 vCPUs (AMD EPYC, AMD EPYC 9755).", "the molecule O₂ in each method, in our DFT code (2 atoms): 43 s on one H200.", "the molecule H₂ in each method, in our DFT code (2 atoms): 44 s on one H200.", "single points in r²SCAN, HSE06, DD-PBE0, HISS, with the search for lower states, in our DFT code (168 atoms): 136 s on one H200.", "single points in HSE06, with the search for lower states, in our DFT code (168 atoms): 36 s on one H200."]}